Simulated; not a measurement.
{"series": "on bare monoclinic HfO₂(-111): first HfL₄ dissociates at its bond to L; and in this step the fragment gives L to the face", "what_changes": "the ligand L", "about": "These values are gathered from the members' own records, and the series may have further members that aren't given here. A pair of members is compared in the methods that have both. The methods disagree on it if two put it in opposite orders, each by more than any stated margin, and it's otherwise too close to tell if one is within that margin. Signs are counted likewise. A percentage is null where the mean size is within the margin. Agreement between methods doesn't show that they're right.", "quantities": [{"quantity": "the barrier from the lowest earlier minimum on the surface to the saddle, in eV", "methods_and_checks": ["Plane-wave PAW DFT on slabs in the DFT code, with no zero-point terms. A learned potential proposed the structures, r²SCAN+rVV10 converged them, and any other method is a single point on those. This sort of step hasn't been checked against measurements. Where 17 of our saddles' energies from the gas were set against experiments, mostly for small molecules on silicon and metals, r²SCAN+rVV10 was off by 0.38 eV on average (70% of their mean size), and too low in 16. On the same structures the error was 0.30 eV (55%) in rev-vdW-DF2, 0.28 eV (51%) in RPBE. RPBE has no dispersion term, so can put a state that dispersion binds, as it does a large adsorbed molecule, far too high. The methods' agreement is therefore also counted without it."], "members": [{"member": "Cl", "note": "Its own record lists a doubt.", "r²SCAN+rVV10": 0.79, "HSE06-D3(BJ)": 0.81, "rev-vdW-DF2": 0.78, "RPBE": 0.84, "ωB97M-V": 0.81}, {"member": "NMe₂", "r²SCAN+rVV10": 1.81, "HSE06-D3(BJ)": 1.84, "rev-vdW-DF2": 1.67, "RPBE": 1.6, "ωB97M-V": 1.75}], "agreement": {"margin": 0.03, "all methods but RPBE": {"on_each_member's_sign": {"agree": 2, "disagree": 0}, "on_each_pair's_order": {"agree": 1, "disagree": 0}}, "all methods": {"on_each_member's_sign": {"agree": 2, "disagree": 0}, "on_each_pair's_order": {"agree": 1, "disagree": 0}}, "HSE06-D3(BJ) against r²SCAN+rVV10": {"on_each_member's_sign": {"agree": 2, "disagree": 0}, "on_each_pair's_order": {"agree": 1, "disagree": 0}, "mean_difference": 0.025, "mean_absolute_difference_as_percent_of_the_mean_size": 1.9, "mean_absolute_difference_in_changes_between_members_as_percent_of_their_mean_size": 1.0}, "rev-vdW-DF2 against r²SCAN+rVV10": {"on_each_member's_sign": {"agree": 2, "disagree": 0}, "on_each_pair's_order": {"agree": 1, "disagree": 0}, "mean_difference": -0.075, "mean_absolute_difference_as_percent_of_the_mean_size": 5.8, "mean_absolute_difference_in_changes_between_members_as_percent_of_their_mean_size": 12.7}, "ωB97M-V against r²SCAN+rVV10": {"on_each_member's_sign": {"agree": 2, "disagree": 0}, "on_each_pair's_order": {"agree": 1, "disagree": 0}, "mean_difference": -0.02, "mean_absolute_difference_as_percent_of_the_mean_size": 3.1, "mean_absolute_difference_in_changes_between_members_as_percent_of_their_mean_size": 7.8}, "RPBE against r²SCAN+rVV10": {"on_each_member's_sign": {"agree": 2, "disagree": 0}, "on_each_pair's_order": {"agree": 1, "disagree": 0}, "mean_difference": -0.08, "mean_absolute_difference_as_percent_of_the_mean_size": 10.0, "mean_absolute_difference_in_changes_between_members_as_percent_of_their_mean_size": 25.5}}}, {"quantity": "the largest rise on the whole way from the reactants to the products, any desorption included, in eV", "methods_and_checks": ["Plane-wave PAW DFT on slabs in the DFT code, with no zero-point terms. A learned potential proposed the structures, r²SCAN+rVV10 converged them, and any other method is a single point on those. This sort of step hasn't been checked against measurements. Where 17 of our saddles' energies from the gas were set against experiments, mostly for small molecules on silicon and metals, r²SCAN+rVV10 was off by 0.38 eV on average (70% of their mean size), and too low in 16. On the same structures the error was 0.30 eV (55%) in rev-vdW-DF2, 0.28 eV (51%) in RPBE. RPBE has no dispersion term, so can put a state that dispersion binds, as it does a large adsorbed molecule, far too high. The methods' agreement is therefore also counted without it."], "members": [{"member": "Cl", "note": "Its own record lists a doubt.", "r²SCAN+rVV10": 0.79, "HSE06-D3(BJ)": 0.81, "rev-vdW-DF2": 0.78, "RPBE": 0.84, "ωB97M-V": 0.81}, {"member": "NMe₂", "r²SCAN+rVV10": 1.81, "HSE06-D3(BJ)": 1.84, "rev-vdW-DF2": 1.67, "RPBE": 1.6, "ωB97M-V": 1.75}], "agreement": {"margin": 0.03, "all methods but RPBE": {"on_each_member's_sign": {"agree": 2, "disagree": 0}, "on_each_pair's_order": {"agree": 1, "disagree": 0}}, "all methods": {"on_each_member's_sign": {"agree": 2, "disagree": 0}, "on_each_pair's_order": {"agree": 1, "disagree": 0}}, "HSE06-D3(BJ) against r²SCAN+rVV10": {"on_each_member's_sign": {"agree": 2, "disagree": 0}, "on_each_pair's_order": {"agree": 1, "disagree": 0}, "mean_difference": 0.025, "mean_absolute_difference_as_percent_of_the_mean_size": 1.9, "mean_absolute_difference_in_changes_between_members_as_percent_of_their_mean_size": 1.0}, "rev-vdW-DF2 against r²SCAN+rVV10": {"on_each_member's_sign": {"agree": 2, "disagree": 0}, "on_each_pair's_order": {"agree": 1, "disagree": 0}, "mean_difference": -0.075, "mean_absolute_difference_as_percent_of_the_mean_size": 5.8, "mean_absolute_difference_in_changes_between_members_as_percent_of_their_mean_size": 12.7}, "ωB97M-V against r²SCAN+rVV10": {"on_each_member's_sign": {"agree": 2, "disagree": 0}, "on_each_pair's_order": {"agree": 1, "disagree": 0}, "mean_difference": -0.02, "mean_absolute_difference_as_percent_of_the_mean_size": 3.1, "mean_absolute_difference_in_changes_between_members_as_percent_of_their_mean_size": 7.8}, "RPBE against r²SCAN+rVV10": {"on_each_member's_sign": {"agree": 2, "disagree": 0}, "on_each_pair's_order": {"agree": 1, "disagree": 0}, "mean_difference": -0.08, "mean_absolute_difference_as_percent_of_the_mean_size": 10.0, "mean_absolute_difference_in_changes_between_members_as_percent_of_their_mean_size": 25.5}}}, {"quantity": "the reaction energy, in eV", "methods_and_checks": ["Plane-wave PAW DFT on slabs in the DFT code, with no zero-point terms. A learned potential proposed the structures, r²SCAN+rVV10 converged them, and any other method is a single point on those. This sort of step hasn't been checked against measurements. Where 17 of our saddles' energies from the gas were set against experiments, mostly for small molecules on silicon and metals, r²SCAN+rVV10 was off by 0.38 eV on average (70% of their mean size), and too low in 16. On the same structures the error was 0.30 eV (55%) in rev-vdW-DF2, 0.28 eV (51%) in RPBE. RPBE has no dispersion term, so can put a state that dispersion binds, as it does a large adsorbed molecule, far too high. The methods' agreement is therefore also counted without it."], "members": [{"member": "Cl", "note": "Its own record lists a doubt. In ωB97M-V another of its products lies lower.", "r²SCAN+rVV10": 0.6, "HSE06-D3(BJ)": 0.55, "rev-vdW-DF2": 0.58, "RPBE": 0.39, "ωB97M-V": 0.73}, {"member": "NMe₂", "r²SCAN+rVV10": 1.29, "HSE06-D3(BJ)": 1.35, "rev-vdW-DF2": 1.28, "RPBE": 1.41, "ωB97M-V": 1.36}], "agreement": {"margin": 0.03, "all methods but RPBE": {"on_each_member's_sign": {"agree": 2, "disagree": 0}, "on_each_pair's_order": {"agree": 1, "disagree": 0}}, "all methods": {"on_each_member's_sign": {"agree": 2, "disagree": 0}, "on_each_pair's_order": {"agree": 1, "disagree": 0}}, "HSE06-D3(BJ) against r²SCAN+rVV10": {"on_each_member's_sign": {"agree": 2, "disagree": 0}, "on_each_pair's_order": {"agree": 1, "disagree": 0}, "mean_difference": 0.005, "mean_absolute_difference_as_percent_of_the_mean_size": 5.8, "mean_absolute_difference_in_changes_between_members_as_percent_of_their_mean_size": 15.9}, "rev-vdW-DF2 against r²SCAN+rVV10": {"on_each_member's_sign": {"agree": 2, "disagree": 0}, "on_each_pair's_order": {"agree": 1, "disagree": 0}, "mean_difference": -0.015, "mean_absolute_difference_as_percent_of_the_mean_size": 1.6, "mean_absolute_difference_in_changes_between_members_as_percent_of_their_mean_size": 1.4}, "ωB97M-V against r²SCAN+rVV10": {"on_each_member's_sign": {"agree": 2, "disagree": 0}, "on_each_pair's_order": {"agree": 1, "disagree": 0}, "mean_difference": 0.1, "mean_absolute_difference_as_percent_of_the_mean_size": 10.6, "mean_absolute_difference_in_changes_between_members_as_percent_of_their_mean_size": 8.7}, "RPBE against r²SCAN+rVV10": {"on_each_member's_sign": {"agree": 2, "disagree": 0}, "on_each_pair's_order": {"agree": 1, "disagree": 0}, "mean_difference": -0.045, "mean_absolute_difference_as_percent_of_the_mean_size": 17.5, "mean_absolute_difference_in_changes_between_members_as_percent_of_their_mean_size": 47.8}}}]}